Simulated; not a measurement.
{"formula": "Ba2TiGe2O8", "space_group": "P4bm", "property": "relaxed structure and ground state", "method": {"name": "LDA", "program": "dft", "in_general": "The crystal is relaxed with density functional theory in a plane-wave PAW code, using LDA, the local density approximation, with spin. DFT starts from a learned potential's guess (PET-MAD or PET-OMat) where that lies near the starting structure, and from the starting structure too where the guess goes far. A few collinear magnetic orders are tried wherever a moment survives, and the relaxation keeps the starting symmetry unless such an order lowers it. All this is at 0 K, for perfectly ordered crystals, without zero-point energy, spin–orbit coupling, a Hubbard U or long-range dispersion forces.", "caveats": ["Its PAW files were made for PBE, and in tests two programs' LDA formation energies typically differed by 0.01 eV per atom, and by 0.02 in oxides."]}, "structure": {"cell": {"a": 8.646, "c": 5.243}, "sites": [["Ba", "4c", 0.1716, 0.6716, 0], ["Ti", "2a", 0, 0, 0.4378], ["Ge", "4c", 0.3677, 0.8677, 0.4773], ["O", "2a", 0, 0, 0.7582], ["O", "2b", 0.5, 0, 0.3348], ["O", "4c", 0.3732, 0.8732, 0.8021], ["O", "8d", 0.0805, 0.1978, 0.322]], "relaxed_in": "LDA", "starting_structure": "a measured one from the Crystallography Open Database", "before_relaxation": {"space_group": "Cmm2", "cell": {"a": 12.292, "b": 12.31, "c": 5.366}, "sites": [["Ba", "4d", 0.1723, 0, 0], ["Ba", "4e", 0, 0.3277, 0.0007], ["Ti", "4c", 0.25, 0.25, 0.5377], ["Ge", "4d", 0.3695, 0, 0.5037], ["Ge", "4e", 0, 0.1325, 0.5142], ["O", "2a", 0, 0, 0.6548], ["O", "2b", 0, 0.5, 0.6348], ["O", "4c", 0.25, 0.25, 0.2177], ["O", "4d", 0.3734, 0, 0.189], ["O", "4e", 0, 0.1246, 0.1925], ["O", "8f", 0.1143, 0.1914, 0.6548], ["O", "8f", 0.1922, 0.3924, 0.6368]]}}, "values": {"volume_Å3_per_atom": 15.07, "density_g_per_cm3": 5.05, "formation_energy_eV_per_atom": -2.764, "band_gap_eV": 3.87, "least_direct_gap_eV": 3.94, "magnetic_order": "none"}, "measured": ["Measured at an unlisted temperature, in space group Cmm2: a = 12.292 Å, b = 12.310 Å and c = 5.366 Å (Nippon Kagaku Kaishi, page 1557, 1981; COD 1535735). The relaxed volume is 3.5% smaller. The relaxed crystal is more symmetric than the measured one: its cell's shape differs by strains of up to 1.1%, and its atoms are displaced by up to 0.13 Å."], "notes_on_the_results": {"notes": ["Relaxed Ba₂TiGe₂O₈: space group P4bm, 26 atoms in the primitive cell, 15.07 Å³ per atom, 5.05 g/cm³", "The crystal began in space group Cmm2 with 26 atoms in the primitive cell, and ended within 0.03 Å of this higher symmetry.", "Neighbours: Ba has 10 O (8 at 2.67 to 2.98 and 2 at 3.45 Å) [3 more O at 4.07 to 4.16 Å]. Ti has 5 O (1 at 1.68 and 4 at 1.94 Å) [TiO₅ square pyramid]. Ge has 4 O (1 at 1.70, 2 at 1.74 and 1 at 1.78 Å) [GeO₄ tetrahedron, angles 100 to 119°]. O1 has 1 Ti at 1.68 Å and 4 Ba at 3.45 Å. O2 has 2 Ge at 1.78 Å (130° apart) and 2 Ba at 2.74 Å. O3 has 1 Ge at 1.70 Å and 3 Ba (1 at 2.67 and 2 at 2.81 Å). O4 has 1 Ge at 1.74 Å, 1 Ti at 1.94 Å (Ge–O–Ti 134°) and 2 Ba at 2.74 and 2.98 Å. The shortest Ge–Ge distance is 3.23 Å, Ti–Ge 3.39 Å, Ba–Ge 3.47 Å and Ba–Ti 3.94 Å.", "DFT ends in this structure both from the starting structure and from a learned potential's guess.", "Formation energy: −2.764 eV per atom, from bcc Ba (space group Im-3m), ω-Ti (space group P6/mmm; LDA puts this form 24 meV per atom lower than hcp Ti), Ge (space group Fd-3m) and O₂ molecules.", "Magnetism: no moments survive from a start with parallel spins.", "Band gap (LDA): 3.87 eV, indirect, from a point near k = (0.25, 0.25, 0) to Γ. At their nearest, the two edges' k-points lie 0.26 Å⁻¹ apart. The least direct gap is 3.94 eV, at Γ. Here k is in the reciprocal axes of the conventional cell."]}, "run_times": {"this_calculation": ["LDA single point, 3 runs (26 atoms): from 28 s (90 k-points) to 70 s (24 k-points, spin-polarised) on 4 vCPUs (Intel Xeon), summing to 2.8 min.", "LDA relaxation, 2 runs (26 atoms): 21 s (16 k-points, 6 steps) and 42 s (24 k-points, 8 steps) on 4 vCPUs (Intel Xeon).", "LDA single point with band energies, 2 runs (26 atoms, 24 k-points): 24 s (bands at 25 k-points) and 28 s (bands at 33 k-points) on 4 vCPUs (Intel Xeon).", "Together these used 19 vCPU-minutes."]}}